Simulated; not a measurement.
{"formula": "Ba5Sr4", "space_group": "I4/mmm", "property": "magnetic moments under pressure", "method": {"name": "r²SCAN, from cells of slightly less and more volume with the shape and atoms relaxed, at 0 K", "program": "dft", "known_error": "In our tests of r²SCAN on three strongly magnetic metals, the net moment's fall with pressure was within 12% of the measured one in two of them, but three times too small in YFe₂, and in 29 crystals whose d ln m/d ln V was 1 or more, another meta-GGA found no magnetic order in half, and typically differed by a factor of two in the rest."}, "caution": "Some of these results are doubtful; see the notes after them.", "structure": {"cell": {"a": 14.831, "c": 5.094}, "sites": [["Ba", "2a", 0, 0, 0], ["Ba", "8h", 0.3325, 0.3325, 0], ["Sr", "8i", 0.3397, 0, 0]], "relaxed_in": "r²SCAN", "starting_structure": "a calculated one from the Alexandria database"}, "values": {"log_moment_slope_with_log_volume": 0.07, "hydrostatic_bulk_modulus_GPa": 10.1}, "ground_state": {"method": "r²SCAN", "program": "dft", "energy_above_hull_meV_per_atom": 2, "magnetic_order": "ferromagnetic", "kind_of_order_is_decided_in_this_method": false}, "notes_on_the_results": {"notes": ["With 2% less and more volume (steps of 0.02 in ln V), and the shape and atoms relaxed, in the same magnetic order, the pressure changes by +0.21 and −0.20 GPa, which is a bulk modulus of 10.1 GPa. Each 1% of volume changes a by 0.36% and c by 0.28%.", "The integral of the spin density's size, which is 0.53 μB per atom, changes by −0.17% when squeezed and by +0.10% when stretched, so d ln m/d ln V is 0.07. The net moment changes by +0.022 and −0.020 μB per formula unit.", "Its elastic constants didn't settle whether the structure is mechanically stable, and these results are for it with its symmetry kept.", "The remaining notes are on the crystal's structure and ground state.", "The magnetic order is undecided, since the runs disagree on how the lowest states rank. DFT often gives a metal weak moments that the real one lacks, so this one's may not be real."]}, "run_times": {"this_property": ["r²SCAN relaxation in a fixed cell, 5 runs (9 atoms, 160 k-points, spin-polarised): from 23 s to 46 s (both of those: 1 step) on 16 vCPUs (AMD EPYC), summing to 2.9 min."]}}